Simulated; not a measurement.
{"formula": "Fe3O4", "space_group": "Fd-3m", "property": "the optical frequencies, with the atoms that move in each", "method": {"name": "lattice dynamics at Γ, starting from the crystal as relaxed in revPBE", "program": "our DFT code", "run_in": "revPBE", "as_run": ["Our DFT code calculated the vibrations at Γ by perturbation theory in revPBE, for the relaxed crystal, in its magnetic order."], "in_general": "The harmonic frequencies at the zone centre of the primitive cell are calculated in the ground state's own method and magnetic order, for a metal or an insulator. They leave out the longitudinal shift, anharmonicity and the rest of the zone, so they can't show that a crystal is stable. Against 15 or more crystals' measurements, r²SCAN's and HSE06's highest frequency was typically 2 or 3% off, more if soft. Our DFT code gives the force constants, or VASP the forces on displaced atoms, from which our own scripts take them. The scripts impose the crystal's symmetry and the acoustic sum rule, and find the modes.", "caveats": ["The ground state's runs didn't search the filling of the open d or f shell, so a state of lower energy, perhaps with a gap, may have been missed."]}, "notes": ["Our DFT code calculated the vibrations at Γ by perturbation theory in revPBE, for the relaxed crystal, in its magnetic order."], "structure": {"origin_choice": 2, "cell": {"a": 8.457}, "sites": [["Fe", "8a", 0.125, 0.125, 0.125], ["Fe", "16d", 0.5, 0.5, 0.5], ["O", "32e", 0.2545, 0.2545, 0.2545]], "relaxed_in": "revPBE", "starting_structure": "a measured one from the Crystallography Open Database"}, "values": {"lowest_optical_vibration_at_Γ_in_cm⁻¹": 131, "highest_vibration_at_Γ_without_the_longitudinal_shift_in_cm⁻¹": 586}, "notes_on_the_results": {"notes": ["Optical vibrations at Γ in cm⁻¹, each with the element that has the largest share of its kinetic energy: 131 (×3, 94% Fe), 159 (×3, 90% Fe), 166 (×2, 100% Fe), 191 (×3, 77% Fe), 240 (×2, 100% O), 255 (×3, 100% O), 275 (97% Fe), 297 (×3, 75% O), 317 (×3, 100% Fe), 329 (×3, 94% O), 393 (×3, 88% O), 412 (×2, 100% O), 494 (×3, 89% O), 510 (×3, 87% O), 579 (100% O), 586 (97% O).", "Each element's frequency in cm⁻¹, if one of its atoms moved in every primitive cell, all in step, with the other atoms held, as a root mean square over sites and directions: Fe 231 and O 387. The root mean square of all the frequencies at Γ, with the three acoustic ones as zero, is 330 cm⁻¹."]}, "run_times": {"this_calculation": ["Our DFT code, revPBE DFPT Γ-point phonons with their ground state (14 atoms, 9×9×9 k-mesh, spin-polarised): 12 min on 16 vCPUs (AMD EPYC)."]}}